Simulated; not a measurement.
{"formula": "Ni4PdPt", "space_group": "Pmmm", "property": "optical response and colour of a metal", "method": {"name": "r²SCAN", "program": "dft", "known_error": "In our tests on 21 metals, its reflectance near 633 nm missed the measured one by 4 percentage points in the median, but by 19 to 28 in copper, TiN and AuAl₂, and in an earlier test by 38 in VN."}, "notes": ["The spectrum is that of independent particles, without local fields or spin–orbit coupling. The free electrons' damping isn't calculated, but taken as 0.1 eV. The transitions between bands are smeared by 0.1 eV, and their lifetimes, which would smooth peaks and dips, are left out.", "A reflectance is a flat surface's at normal incidence, and the colour is that of its mirror reflection in daylight. They and ε are means over polarisations. The film is free-standing and has that mean ε, and the sunlight is AM1.5G. The sphere is far smaller than the wavelength, and a value for a range is a mean over photon energy.", "These are the figures of the magnetic order that is given, and can change much with that order. The plasma energy and colour can be far off if the moments are false.", "The lowest plasmon is taken as the first energy at which ε₁ rises through zero with an ε₂ under 2, or under 5 if that zero is sharp.", "The remaining notes are on the crystal's structure and ground state.", "r²SCAN can give a metal moments that are too large, or that the real one lacks, and can choose the wrong order."], "values": {"unscreened_plasma_energy_of_free_electrons_eV": 6.26, "least_unscreened_plasma_energy_over_polarisations_eV": 5.81, "polarisation_of_plasmon_and_onset": "along a", "lowest_plasmon_eV": null, "interband_onset_eV": null, "reflectance_percent": {"450 nm": 68, "550 nm": 71, "633 nm": 71, "650 nm": 72}, "permittivity_at_633_nm": {"ε1": -16, "ε2": 22}, "interband_ε2": {"0.5 eV": 82, "0.75 eV": 45, "1 eV": 38, "1.25 eV": 38, "1.5 eV": 34, "2 eV": 21, "3 eV": 9.6, "5 eV": 5.1}, "plasmonic_quality_−ε1/ε2_at_633_nm": 0.73, "colour_CIELAB": {"L*": 87, "a*": 0, "b*": 2, "C*": 2}, "sunlight_absorbed_by_an_opaque_piece_percent": 26, "daylight_through_a_10_nm_film_percent": 20, "width_of_hyperbolic_range_eV": 0.0, "absorption_of_a_small_sphere_in_water_um2_per_um3": {"400 to 700 nm": 14, "700 to 1350 nm": 3.1}, "mean_interband_ε2_from_800_to_2500_nm": 43}, "structure": {"cell": {"a": 2.645, "b": 3.558, "c": 7.806}, "sites": [["Ni", "2q", 0, 0, 0.3279], ["Ni", "2t", 0.5, 0.5, 0.1727], ["Pd", "1a", 0, 0, 0], ["Pt", "1h", 0.5, 0.5, 0.5]], "relaxed_in": "r²SCAN", "starting_structure": "a calculated one from the Alexandria database"}, "ground_state": {"method": "r²SCAN", "program": "dft", "energy_above_hull_meV_per_atom": 44, "magnetic_order": "ferromagnetic"}, "notes_on_the_results": {"notes": ["The free electrons' plasma energy is 6.26 eV (6.8 along a, 5.8 along b and 6.2 along c). The plasmon is given for light polarised along a, where the crystal conducts best. That polarisation's ε₁ first rises through zero at 8.41 eV, but with an ε₂ of 2.8 that is too damped to count as a plasmon. With such a loss a zero counts only if its width is under a fifth of its energy, and this one's width is 5.50 eV. That polarisation has no plasmon up to 24 eV.", "For light polarised along a, the ε₂ of the transitions between bands is already over 1 at 0.3 eV, the lowest energy that is looked at, so no onset is given.", "At 633 nm, depending on the polarisation, it reflects 74% along a, 72% along b and 68% along c, a contrast of 5 points by the unrounded values.", "The absorption of a small sphere of it in water has no strong, clear peak between 0.5 and 5 eV, but rises to 99 μm² per μm³ by 5 eV. The sphere's plasmon needs ε₁ near −3.5 and a small ε₂.", "From 7.65 eV to 8 eV, the highest that is looked at, ε₁ is negative for one polarisation and positive for another. But to count as hyperbolic it has to be larger in size than ε₂ in both, and no such range is 0.05 eV wide. Within that stretch it comes nearest at 7.74 eV, where ε is −0.14 + 2.9i along a, 0.12 + 2.7i along b and −0.07 + 2.5i along c."]}, "run_times": {"this_property": ["r²SCAN single point with independent-particle optics (6 atoms, 1,232 k-points, 616-point k-mesh for the optics, 115 bands, k·p interpolation between the k-points, spin-polarised): 3.5 min on 4 vCPUs (AMD EPYC)."]}}